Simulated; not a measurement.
{"material": "amorphous Lu₀.₉Ca₀.₁O₁.₄₅ on 4H-SiC", "family": "amorphous insulators on GaN and silicon carbide", "design": {"channel": "4H-SiC", "host": "Lu", "guest": "Ca", "share": 0.1, "nitrogen": 0}, "what": "one periodic stack of amorphous Lu₀.₉Ca₀.₁O₁.₄₅ and 4H-SiC(0001), with two interfaces", "formula": "Ca4Lu34C120H24O67Si120", "method": "Quenched from the melt with the learned potential PET-MAD, and partly relaxed in r²SCAN with the channel's inner planes held. The barriers use this stack's line-up, HSE06 edges for the channel, and dielectric-dependent PBE0 edges for the vibrating glass. The channel is two mirrored halves, whose backs are capped with hydrogen and face each other across a gap.", "check_against_measurements": {"summary": "Barriers for holes were compared with 18 photoemission values from three groups, mostly of simple oxides on GaN. A change of insulator within one group's values was 0.63 eV off, against 1.03 eV for predicting no change, but among the metal oxides alone it was hardly better than predicting no change. Barriers for electrons failed the same check (1.6 eV off, no better than no change), and oxynitrides, the interface's own dipole and the other properties are unchecked.", "properties": {"barrier for holes": {"bar": "missed, with an error in a change of 0.63 eV, where 0.5 was allowed and predicting no change gives 1.03", "least_change_taken_as_resolved": "0.65 eV"}}, "failed": {"barrier for electrons": "an error in a change of 1.63 eV, against a bar of 0.50 and 1.60 for predicting no change"}}, "known_limit": "Against 12 measured cases on GaN and SiC, ten of this method's conduction edges were within about 0.8 eV, as often high as low. MgO's was about 3 eV too low, and that of an oxide of Al and Ti 1.5 eV too high. So a change in the barrier for electrons between insulators was no better than predicting none.", "caveats": ["By our own rule, a cell is partly crystallised if its cations' strongest Bragg peak is over half a perfect crystal's. Glassy ones have 0.15 to 0.4 of it, and some lie between.", "The hybrid's gaps of these glasses can miss those of real films by about 2 eV either way. Silica's is 9.9 eV against a measured 8.9 (Afanas'ev and Stesmans, 2000), and MgO's barriers on GaN are 2.3 eV for holes and 0.1 for electrons, against a measured 1.2 and 2.8 (Supardan and colleagues, 2019)."], "quench_ps": 13.8, "partly_crystallised": false, "strongest_bragg_peak_of_the_cations": 0.311, "barriers_ev": {"electrons": -0.045, "holes": 2.445}, "r2scan_gap_at_one_k_point_ev": 2.573, "largest_force_left_ev_angstrom": 0.151, "structure_from_learned_potential": {"lattice_angstrom": [[9.228, 5.328, 0.0], [-9.228, 5.328, 0.0], [0.0, 0.0, 44.7]], "sites_fractional": [["Si", 0.0006, 0.5025, 0.6143], ["Si", 0.1674, 0.8353, 0.6121], ["Si", 0.0023, 0.008, 0.6134], ["Si", 0.173, 0.3407, 0.6134], ["Si", 0.3351, 0.6712, 0.6137], ["Si", 0.3351, 0.1716, 0.6126], ["Si", 0.5025, 0.5038, 0.6133], ["Si", 0.6684, 0.8364, 0.6138], ["Si", 0.5017, 0.002, 0.6131], ["Si", 0.667, 0.335, 0.6146], ["Si", 0.8323, 0.6662, 0.6135], ["Si", 0.8349, 0.1707, 0.612], ["C", 0.1673, 0.6682, 0.5992], ["C", 0.335, 0.003, 0.5992], ["C", 0.1687, 0.1715, 0.599], ["C", 0.3366, 0.5058, 0.5993], ["C", 0.5016, 0.8359, 0.5993], ["C", 0.5021, 0.3366, 0.5992], ["C", 0.6685, 0.6701, 0.5993], ["C", 0.8343, 0.0024, 0.5992], ["C", 0.6666, 0.1687, 0.5992], ["C", 0.8341, 0.5009, 0.5995], ["C", 0.0001, 0.8372, 0.6], ["C", 0.0037, 0.3378, 0.5994], ["Si", 0.1666, 0.6665, 0.5569], ["Si", 0.3338, 0.0006, 0.5568], ["Si", 0.1668, 0.1676, 0.5567], ["Si", 0.3338, 0.5011, 0.5569], ["Si", 0.5002, 0.8336, 0.5569], ["Si", 0.5006, 0.334, 0.557], ["Si", 0.6669, 0.6672, 0.557], ["Si", 0.8333, 0.0, 0.5568], ["Si", 0.6663, 0.167, 0.5569], ["Si", 0.8333, 0.4998, 0.5572], ["Si", 0.9997, 0.834, 0.5571], ["Si", 0.0009, 0.3345, 0.557], ["C", 0.1667, 0.5, 0.5428], ["C", 0.3333, 0.8333, 0.5428], ["C", 0.1667, 1.0, 0.5428], ["C", 0.3333, 0.3333, 0.5428], ["C", 0.5, 0.6667, 0.5428], ["C", 0.5, 0.1667, 0.5428], ["C", 0.6667, 0.5, 0.5428], ["C", 0.8333, 0.8333, 0.5428], ["C", 0.6667, 1.0, 0.5428], ["C", 0.8333, 0.3333, 0.5428], ["C", 0.0, 0.6667, 0.5428], ["C", 0.0, 0.1667, 0.5428], ["Si", 0.1667, 0.5, 0.5004], ["Si", 0.3333, 0.8333, 0.5004], ["Si", 0.1667, 1.0, 0.5004], ["Si", 0.3333, 0.3333, 0.5004], ["Si", 0.5, 0.6667, 0.5004], ["Si", 0.5, 0.1667, 0.5004], ["Si", 0.6667, 0.5, 0.5004], ["Si", 0.8333, 0.8333, 0.5004], ["Si", 0.6667, 1.0, 0.5004], ["Si", 0.8333, 0.3333, 0.5004], ["Si", 0.0, 0.6667, 0.5004], ["Si", 0.0, 0.1667, 0.5004], ["C", 0.1667, 0.6667, 0.4863], ["C", 0.3333, 0.0, 0.4863], ["C", 0.1667, 0.1667, 0.4863], ["C", 0.3333, 0.5, 0.4863], ["C", 0.5, 0.8333, 0.4863], ["C", 0.5, 0.3333, 0.4863], ["C", 0.6667, 0.6667, 0.4863], ["C", 0.8333, 0.0, 0.4863], ["C", 0.6667, 0.1667, 0.4863], ["C", 0.8333, 0.5, 0.4863], ["C", 0.0, 0.8333, 0.4863], ["C", 0.0, 0.3333, 0.4863], ["Si", 0.1667, 0.6667, 0.4441], ["Si", 0.3333, 0.0, 0.4441], ["Si", 0.1667, 0.1667, 0.4441], ["Si", 0.3333, 0.5, 0.4441], ["Si", 0.5, 0.8333, 0.4441], ["Si", 0.5, 0.3333, 0.4441], ["Si", 0.6667, 0.6667, 0.4441], ["Si", 0.8333, 0.0, 0.4441], ["Si", 0.6667, 0.1667, 0.4441], ["Si", 0.8333, 0.5, 0.4441], ["Si", 0.0, 0.8333, 0.4441], ["Si", 0.0, 0.3333, 0.4441], ["C", 1.0, 0.5, 0.4301], ["C", 0.1667, 0.8333, 0.4301], ["C", 0.0, 0.0, 0.4301], ["C", 0.1667, 0.3333, 0.4301], ["C", 0.3333, 0.6667, 0.4301], ["C", 0.3333, 0.1667, 0.4301], ["C", 0.5, 0.5, 0.4301], ["C", 0.6667, 0.8333, 0.4301], ["C", 0.5, 1.0, 0.4301], ["C", 0.6667, 0.3333, 0.4301], ["C", 0.8333, 0.6667, 0.4301], ["C", 0.8333, 0.1667, 0.4301], ["Si", 1.0, 0.5, 0.3878], ["Si", 0.1667, 0.8333, 0.3878], ["Si", 0.0, 0.0, 0.3878], ["Si", 0.1667, 0.3333, 0.3878], ["Si", 0.3333, 0.6667, 0.3878], ["Si", 0.3333, 0.1667, 0.3878], ["Si", 0.5, 0.5, 0.3878], ["Si", 0.6667, 0.8333, 0.3878], ["Si", 0.5, 1.0, 0.3878], ["Si", 0.6667, 0.3333, 0.3878], ["Si", 0.8333, 0.6667, 0.3878], ["Si", 0.8333, 0.1667, 0.3878], ["C", 0.1667, 0.6667, 0.3736], ["C", 0.3333, 0.0, 0.3736], ["C", 0.1667, 0.1667, 0.3736], ["C", 0.3333, 0.5, 0.3736], ["C", 0.5, 0.8333, 0.3736], ["C", 0.5, 0.3333, 0.3736], ["C", 0.6667, 0.6667, 0.3736], ["C", 0.8333, 0.0, 0.3736], ["C", 0.6667, 0.1667, 0.3736], ["C", 0.8333, 0.5, 0.3736], ["C", 0.0, 0.8333, 0.3736], ["C", 0.0, 0.3333, 0.3736], ["H", 0.1667, 0.6667, 0.3497], ["H", 0.3333, 0.0, 0.3497], ["H", 0.1667, 0.1667, 0.3497], ["H", 0.3333, 0.5, 0.3497], ["H", 0.5, 0.8333, 0.3497], ["H", 0.5, 0.3333, 0.3497], ["H", 0.6667, 0.6667, 0.3497], ["H", 0.8333, 0.0, 0.3497], ["H", 0.6667, 0.1667, 0.3497], ["H", 0.8333, 0.5, 0.3497], ["H", 0.0, 0.8333, 0.3497], ["H", 0.0, 0.3333, 0.3497], ["Si", 0.9982, 0.4962, 0.9982], ["Si", 0.1625, 0.8363, 1.0], ["Si", 0.9947, 0.9972, 0.0007], ["Si", 0.1725, 0.3364, 0.001], ["Si", 0.3296, 0.6719, 0.0011], ["Si", 0.3334, 0.1662, 0.0008], ["Si", 0.4995, 0.5024, 0.0001], ["Si", 0.6617, 0.8303, 0.9997], ["Si", 0.4953, 0.9975, 0.0008], ["Si", 0.6658, 0.3308, 0.9985], ["Si", 0.8312, 0.6643, 0.9969], ["Si", 0.8297, 0.1608, 0.0017], ["C", 0.1603, 0.6661, 0.0136], ["C", 0.3311, 0.9998, 0.0148], ["C", 0.1654, 0.1654, 0.0139], ["C", 0.3343, 0.5046, 0.0146], ["C", 0.4984, 0.8339, 0.0148], ["C", 0.5007, 0.3342, 0.0135], ["C", 0.6671, 0.6661, 0.0134], ["C", 0.8293, 0.996, 0.0149], ["C", 0.6642, 0.1655, 0.0139], ["C", 0.8319, 0.498, 0.0123], ["C", 0.9946, 0.8308, 0.0137], ["C", 0.0001, 0.3312, 0.0135], ["Si", 0.1649, 0.6663, 0.0561], ["Si", 0.3329, 0.9998, 0.0566], ["Si", 0.1664, 0.1662, 0.0564], ["Si", 0.3338, 0.5011, 0.0566], ["Si", 0.4999, 0.8334, 0.0566], ["Si", 0.5007, 0.3337, 0.0561], ["Si", 0.6673, 0.6667, 0.0558], ["Si", 0.8325, 0.9989, 0.0567], ["Si", 0.6661, 0.1668, 0.0563], ["Si", 0.8331, 0.5, 0.0554], ["Si", 0.9985, 0.8322, 0.056], ["Si", 0.0002, 0.3334, 0.0561], ["C", 0.1667, 0.5, 0.0703], ["C", 0.3333, 0.8333, 0.0703], ["C", 0.1667, 1.0, 0.0703], ["C", 0.3333, 0.3333, 0.0703], ["C", 0.5, 0.6667, 0.0703], ["C", 0.5, 0.1667, 0.0703], ["C", 0.6667, 0.5, 0.0703], ["C", 0.8333, 0.8333, 0.0703], ["C", 0.6667, 1.0, 0.0703], ["C", 0.8333, 0.3333, 0.0703], ["C", 0.0, 0.6667, 0.0703], ["C", 0.0, 0.1667, 0.0703], ["Si", 0.1667, 0.5, 0.1127], ["Si", 0.3333, 0.8333, 0.1127], ["Si", 0.1667, 1.0, 0.1127], ["Si", 0.3333, 0.3333, 0.1127], ["Si", 0.5, 0.6667, 0.1127], ["Si", 0.5, 0.1667, 0.1127], ["Si", 0.6667, 0.5, 0.1127], ["Si", 0.8333, 0.8333, 0.1127], ["Si", 0.6667, 1.0, 0.1127], ["Si", 0.8333, 0.3333, 0.1127], ["Si", 0.0, 0.6667, 0.1127], ["Si", 0.0, 0.1667, 0.1127], ["C", 0.1667, 0.6667, 0.1268], ["C", 0.3333, 0.0, 0.1268], ["C", 0.1667, 0.1667, 0.1268], ["C", 0.3333, 0.5, 0.1268], ["C", 0.5, 0.8333, 0.1268], ["C", 0.5, 0.3333, 0.1268], ["C", 0.6667, 0.6667, 0.1268], ["C", 0.8333, 0.0, 0.1268], ["C", 0.6667, 0.1667, 0.1268], ["C", 0.8333, 0.5, 0.1268], ["C", 0.0, 0.8333, 0.1268], ["C", 0.0, 0.3333, 0.1268], ["Si", 0.1667, 0.6667, 0.169], ["Si", 0.3333, 0.0, 0.169], ["Si", 0.1667, 0.1667, 0.169], ["Si", 0.3333, 0.5, 0.169], ["Si", 0.5, 0.8333, 0.169], ["Si", 0.5, 0.3333, 0.169], ["Si", 0.6667, 0.6667, 0.169], ["Si", 0.8333, 0.0, 0.169], ["Si", 0.6667, 0.1667, 0.169], ["Si", 0.8333, 0.5, 0.169], ["Si", 0.0, 0.8333, 0.169], ["Si", 0.0, 0.3333, 0.169], ["C", 1.0, 0.5, 0.1829], ["C", 0.1667, 0.8333, 0.1829], ["C", 0.0, 0.0, 0.1829], ["C", 0.1667, 0.3333, 0.1829], ["C", 0.3333, 0.6667, 0.1829], ["C", 0.3333, 0.1667, 0.1829], ["C", 0.5, 0.5, 0.1829], ["C", 0.6667, 0.8333, 0.1829], ["C", 0.5, 1.0, 0.1829], ["C", 0.6667, 0.3333, 0.1829], ["C", 0.8333, 0.6667, 0.1829], ["C", 0.8333, 0.1667, 0.1829], ["Si", 1.0, 0.5, 0.2253], ["Si", 0.1667, 0.8333, 0.2253], ["Si", 0.0, 0.0, 0.2253], ["Si", 0.1667, 0.3333, 0.2253], ["Si", 0.3333, 0.6667, 0.2253], ["Si", 0.3333, 0.1667, 0.2253], ["Si", 0.5, 0.5, 0.2253], ["Si", 0.6667, 0.8333, 0.2253], ["Si", 0.5, 1.0, 0.2253], ["Si", 0.6667, 0.3333, 0.2253], ["Si", 0.8333, 0.6667, 0.2253], ["Si", 0.8333, 0.1667, 0.2253], ["C", 0.1667, 0.6667, 0.2394], ["C", 0.3333, 0.0, 0.2394], ["C", 0.1667, 0.1667, 0.2394], ["C", 0.3333, 0.5, 0.2394], ["C", 0.5, 0.8333, 0.2394], ["C", 0.5, 0.3333, 0.2394], ["C", 0.6667, 0.6667, 0.2394], ["C", 0.8333, 0.0, 0.2394], ["C", 0.6667, 0.1667, 0.2394], ["C", 0.8333, 0.5, 0.2394], ["C", 0.0, 0.8333, 0.2394], ["C", 0.0, 0.3333, 0.2394], ["H", 0.1667, 0.6667, 0.2634], ["H", 0.3333, 0.0, 0.2634], ["H", 0.1667, 0.1667, 0.2634], ["H", 0.3333, 0.5, 0.2634], ["H", 0.5, 0.8333, 0.2634], ["H", 0.5, 0.3333, 0.2634], ["H", 0.6667, 0.6667, 0.2634], ["H", 0.8333, 0.0, 0.2634], ["H", 0.6667, 0.1667, 0.2634], ["H", 0.8333, 0.5, 0.2634], ["H", 0.0, 0.8333, 0.2634], ["H", 0.0, 0.3333, 0.2634], ["O", 0.0053, 0.0251, 0.6506], ["O", 0.026, 0.128, 0.8459], ["O", 0.6498, 0.3933, 0.901], ["Lu", 0.3285, 0.0128, 0.6785], ["O", 0.1934, 0.2028, 0.7913], ["O", 0.4603, 0.2818, 0.7658], ["Ca", 0.6583, 0.6658, 0.683], ["O", 0.1679, 0.8952, 0.9051], ["O", 0.9041, 0.1464, 0.7874], ["Lu", 0.0102, 0.7944, 0.8741], ["Lu", 0.6141, 0.5649, 0.8766], ["Lu", 0.1694, 0.48, 0.736], ["O", 0.3236, 0.674, 0.7138], ["O", 0.9931, 0.4773, 0.9612], ["Lu", 0.3967, 0.6268, 0.8144], ["O", 0.998, 0.3691, 0.8491], ["O", 0.6288, 0.0505, 0.7613], ["O", 0.1856, 0.3467, 0.6504], ["O", 0.6314, 0.8387, 0.7199], ["Lu", 0.4312, 0.8414, 0.7491], ["O", 0.4963, 0.5009, 0.7128], ["O", 0.6646, 0.8368, 0.6506], ["O", 0.6633, 0.3223, 0.9609], ["O", 0.2955, 0.4112, 0.838], ["O", 0.461, 0.8378, 0.7972], ["Lu", 0.3136, 0.8499, 0.9325], ["Lu", 0.6827, 0.0111, 0.8051], ["O", 0.4353, 0.4699, 0.9035], ["Lu", 0.5152, 0.8593, 0.8741], ["O", 0.8107, 0.7413, 0.8948], ["O", 0.0079, 0.9698, 0.7508], ["O", 0.8283, 0.6267, 0.7746], ["O", 0.1725, 0.2952, 0.7149], ["O", 0.5015, 0.5042, 0.6496], ["Lu", 0.5251, 0.1973, 0.8693], ["O", 0.8405, 0.2823, 0.9097], ["Lu", 0.4147, 0.3189, 0.8096], ["Lu", 0.4878, 0.3396, 0.9341], ["Lu", 0.0055, 0.1951, 0.6763], ["Lu", 0.723, 0.6528, 0.8102], ["O", 0.9908, 0.6029, 0.8906], ["O", 0.0244, 0.1187, 0.9097], ["O", 0.0041, 0.5083, 0.6512], ["O", 0.4862, 0.9928, 0.9641], ["O", 0.8404, 0.1766, 0.6483], ["O", 0.3371, 0.1692, 0.9639], ["O", 0.9871, 0.9944, 0.9639], ["Lu", 0.0846, 0.3196, 0.811], ["O", 0.3908, 0.1145, 0.8304], ["O", 0.71, 0.9702, 0.904], ["Lu", 0.166, 0.0467, 0.9333], ["O", 0.8306, 0.673, 0.7132], ["O", 0.4919, 0.5018, 0.9635], ["O", 0.2081, 0.5094, 0.7822], ["Lu", 0.3612, 0.3484, 0.6815], ["Lu", 0.3442, 0.5472, 0.935], ["Ca", 0.6888, 0.1752, 0.6812], ["Lu", 0.2147, 0.2766, 0.8781], ["O", 0.1528, 0.843, 0.7044], ["O", 0.4783, 0.9884, 0.7082], ["O", 0.6681, 0.3306, 0.6509], ["Lu", 0.1449, 0.5585, 0.8734], ["O", 0.4991, 0.9981, 0.6505], ["Lu", 0.6379, 0.5022, 0.7449], ["O", 0.0288, 0.5474, 0.7192], ["Lu", 0.0006, 0.001, 0.8048], ["O", 0.8309, 0.6588, 0.96], ["O", 0.3356, 0.6813, 0.6508], ["O", 0.3488, 0.7082, 0.9041], ["O", 0.3325, 0.1737, 0.6494], ["O", 0.1929, 0.3499, 0.9644], ["Lu", 0.2172, 0.1642, 0.7455], ["O", 0.8594, 0.1605, 0.7102], ["O", 0.0561, 0.8497, 0.827], ["O", 0.8229, 0.1458, 0.9651], ["Lu", 0.5073, 0.8307, 0.6813], ["O", 0.1678, 0.835, 0.649], ["Lu", 0.8119, 0.8778, 0.931], ["Lu", 0.1628, 0.6647, 0.6809], ["O", 0.3383, 0.193, 0.8992], ["O", 0.2517, 0.874, 0.7664], ["Lu", 0.0145, 0.7488, 0.7444], ["Lu", 0.0059, 0.2842, 0.938], ["Lu", 0.2778, 0.891, 0.814], ["O", 0.828, 0.661, 0.65], ["O", 0.3233, 0.6885, 0.965], ["Lu", 0.6572, 0.1098, 0.9328], ["O", 0.6582, 0.0792, 0.8495], ["O", 0.4812, 0.0237, 0.9008], ["O", 0.5662, 0.7087, 0.8501], ["O", 0.3542, 0.1676, 0.7105], ["Ca", 0.828, 0.4919, 0.6847], ["Lu", 0.5292, 0.1647, 0.7404], ["Lu", 0.8498, 0.5013, 0.9283], ["O", 0.6077, 0.4397, 0.8393], ["Ca", 0.9811, 0.8425, 0.677], ["O", 0.6556, 0.8271, 0.9634], ["Lu", 0.869, 0.162, 0.8725], ["Lu", 0.8095, 0.0127, 0.7433], ["O", 0.2911, 0.7357, 0.8446], ["O", 0.1617, 0.4148, 0.9046], ["O", 0.1664, 0.8585, 0.9639], ["O", 0.6807, 0.345, 0.7205], ["O", 0.7688, 0.8681, 0.802], ["O", 0.5247, 0.5499, 0.7889]]}, "structure_after_r2scan": {"lattice_angstrom": [[9.228, 5.328, 0.0], [-9.228, 5.328, 0.0], [0.0, 0.0, 44.7]], "sites_fractional": [["Si", 0.9998, 0.4992, 0.6138], ["Si", 0.1665, 0.8319, 0.6119], ["Si", 0.0016, 0.0032, 0.613], ["Si", 0.1726, 0.3375, 0.6132], ["Si", 0.3345, 0.6681, 0.6131], ["Si", 0.3345, 0.1678, 0.6125], ["Si", 0.5016, 0.5008, 0.6133], ["Si", 0.6689, 0.8333, 0.6135], ["Si", 0.5022, 0.9991, 0.6127], ["Si", 0.6662, 0.3317, 0.6144], ["Si", 0.8318, 0.6634, 0.6134], ["Si", 0.8354, 0.1685, 0.6116], ["C", 0.1668, 0.6656, 0.599], ["C", 0.3347, 0.0, 0.5992], ["C", 0.1682, 0.1684, 0.599], ["C", 0.336, 0.5028, 0.5992], ["C", 0.5019, 0.8332, 0.5992], ["C", 0.5013, 0.3338, 0.5993], ["C", 0.6679, 0.667, 0.5992], ["C", 0.8342, 0.0001, 0.599], ["C", 0.667, 0.1664, 0.599], ["C", 0.8334, 0.4983, 0.5995], ["C", 0.9995, 0.8338, 0.5997], ["C", 0.0038, 0.3354, 0.5992], ["Si", 0.1664, 0.666, 0.5568], ["Si", 0.3338, 0.0001, 0.5568], ["Si", 0.1668, 0.1671, 0.5568], ["Si", 0.3337, 0.5005, 0.5569], ["Si", 0.5004, 0.8331, 0.5569], ["Si", 0.5005, 0.3335, 0.5571], ["Si", 0.6667, 0.6666, 0.557], ["Si", 0.8333, 0.9996, 0.5568], ["Si", 0.6664, 0.1667, 0.5568], ["Si", 0.8331, 0.4994, 0.5572], ["Si", 0.9995, 0.8333, 0.557], ["Si", 0.001, 0.3341, 0.5569], ["C", 0.1667, 0.5, 0.5428], ["C", 0.3333, 0.8333, 0.5428], ["C", 0.1667, 1.0, 0.5428], ["C", 0.3333, 0.3333, 0.5428], ["C", 0.5, 0.6667, 0.5428], ["C", 0.5, 0.1667, 0.5428], ["C", 0.6667, 0.5, 0.5428], ["C", 0.8333, 0.8333, 0.5428], ["C", 0.6667, 1.0, 0.5428], ["C", 0.8333, 0.3333, 0.5428], ["C", 0.0, 0.6667, 0.5428], ["C", 0.0, 0.1667, 0.5428], ["Si", 0.1667, 0.5, 0.5004], ["Si", 0.3333, 0.8333, 0.5004], ["Si", 0.1667, 1.0, 0.5004], ["Si", 0.3333, 0.3333, 0.5004], ["Si", 0.5, 0.6667, 0.5004], ["Si", 0.5, 0.1667, 0.5004], ["Si", 0.6667, 0.5, 0.5004], ["Si", 0.8333, 0.8333, 0.5004], ["Si", 0.6667, 1.0, 0.5004], ["Si", 0.8333, 0.3333, 0.5004], ["Si", 0.0, 0.6667, 0.5004], ["Si", 0.0, 0.1667, 0.5004], ["C", 0.1667, 0.6667, 0.4863], ["C", 0.3333, 0.0, 0.4863], ["C", 0.1667, 0.1667, 0.4863], ["C", 0.3333, 0.5, 0.4863], ["C", 0.5, 0.8333, 0.4863], ["C", 0.5, 0.3333, 0.4863], ["C", 0.6667, 0.6667, 0.4863], ["C", 0.8333, 0.0, 0.4863], ["C", 0.6667, 0.1667, 0.4863], ["C", 0.8333, 0.5, 0.4863], ["C", 0.0, 0.8333, 0.4863], ["C", 0.0, 0.3333, 0.4863], ["Si", 0.1667, 0.6667, 0.4441], ["Si", 0.3333, 0.0, 0.4441], ["Si", 0.1667, 0.1667, 0.4441], ["Si", 0.3333, 0.5, 0.4441], ["Si", 0.5, 0.8333, 0.4441], ["Si", 0.5, 0.3333, 0.4441], ["Si", 0.6667, 0.6667, 0.4441], ["Si", 0.8333, 0.0, 0.4441], ["Si", 0.6667, 0.1667, 0.4441], ["Si", 0.8333, 0.5, 0.4441], ["Si", 0.0, 0.8333, 0.4441], ["Si", 0.0, 0.3333, 0.4441], ["C", 1.0, 0.5, 0.4301], ["C", 0.1667, 0.8333, 0.4301], ["C", 0.0, 0.0, 0.4301], ["C", 0.1667, 0.3333, 0.4301], ["C", 0.3333, 0.6667, 0.4301], ["C", 0.3333, 0.1667, 0.4301], ["C", 0.5, 0.5, 0.4301], ["C", 0.6667, 0.8333, 0.4301], ["C", 0.5, 1.0, 0.4301], ["C", 0.6667, 0.3333, 0.4301], ["C", 0.8333, 0.6667, 0.4301], ["C", 0.8333, 0.1667, 0.4301], ["Si", 1.0, 0.5, 0.3878], ["Si", 0.1667, 0.8333, 0.3878], ["Si", 0.0, 0.0, 0.3878], ["Si", 0.1667, 0.3333, 0.3878], ["Si", 0.3333, 0.6667, 0.3878], ["Si", 0.3333, 0.1667, 0.3878], ["Si", 0.5, 0.5, 0.3878], ["Si", 0.6667, 0.8333, 0.3878], ["Si", 0.5, 1.0, 0.3878], ["Si", 0.6667, 0.3333, 0.3878], ["Si", 0.8333, 0.6667, 0.3878], ["Si", 0.8333, 0.1667, 0.3878], ["C", 0.1667, 0.6667, 0.3736], ["C", 0.3333, 0.0, 0.3736], ["C", 0.1667, 0.1667, 0.3736], ["C", 0.3333, 0.5, 0.3736], ["C", 0.5, 0.8333, 0.3736], ["C", 0.5, 0.3333, 0.3736], ["C", 0.6667, 0.6667, 0.3736], ["C", 0.8333, 0.0, 0.3736], ["C", 0.6667, 0.1667, 0.3736], ["C", 0.8333, 0.5, 0.3736], ["C", 0.0, 0.8333, 0.3736], ["C", 0.0, 0.3333, 0.3736], ["H", 0.1667, 0.6667, 0.3497], ["H", 0.3333, 0.0, 0.3497], ["H", 0.1667, 0.1667, 0.3497], ["H", 0.3333, 0.5, 0.3497], ["H", 0.5, 0.8333, 0.3497], ["H", 0.5, 0.3333, 0.3497], ["H", 0.6667, 0.6667, 0.3497], ["H", 0.8333, 0.0, 0.3497], ["H", 0.6667, 0.1667, 0.3497], ["H", 0.8333, 0.5, 0.3497], ["H", 0.0, 0.8333, 0.3497], ["H", 0.0, 0.3333, 0.3497], ["Si", 0.9982, 0.4957, 0.9977], ["Si", 0.1637, 0.8357, 0.9998], ["Si", 0.9952, 0.997, 0.0008], ["Si", 0.1702, 0.335, 0.001], ["Si", 0.3308, 0.6704, 0.0007], ["Si", 0.3323, 0.1661, 0.0012], ["Si", 0.4995, 0.5014, 0.9998], ["Si", 0.6632, 0.8346, 0.9997], ["Si", 0.4948, 0.9985, 0.0002], ["Si", 0.6671, 0.3341, 0.999], ["Si", 0.8322, 0.6654, 0.9982], ["Si", 0.8306, 0.1633, 0.0022], ["C", 0.1617, 0.6658, 0.0131], ["C", 0.3311, 0.9998, 0.0147], ["C", 0.1646, 0.1652, 0.014], ["C", 0.3342, 0.5034, 0.0142], ["C", 0.4984, 0.8343, 0.0144], ["C", 0.5001, 0.3343, 0.0137], ["C", 0.6667, 0.6679, 0.0129], ["C", 0.8305, 0.9974, 0.015], ["C", 0.6637, 0.1664, 0.0137], ["C", 0.8339, 0.5, 0.0126], ["C", 0.9964, 0.8313, 0.0139], ["C", 0.0003, 0.3326, 0.0138], ["Si", 0.165, 0.6661, 0.0558], ["Si", 0.333, 0.9997, 0.0565], ["Si", 0.166, 0.1661, 0.0564], ["Si", 0.3338, 0.5009, 0.0564], ["Si", 0.4999, 0.8335, 0.0564], ["Si", 0.5004, 0.3336, 0.0561], ["Si", 0.6669, 0.667, 0.0557], ["Si", 0.8327, 0.9989, 0.0567], ["Si", 0.6656, 0.1666, 0.0562], ["Si", 0.8338, 0.5003, 0.0556], ["Si", 0.999, 0.8324, 0.0561], ["Si", 0.0003, 0.3337, 0.0562], ["C", 0.1667, 0.5, 0.0703], ["C", 0.3333, 0.8333, 0.0703], ["C", 0.1667, 1.0, 0.0703], ["C", 0.3333, 0.3333, 0.0703], ["C", 0.5, 0.6667, 0.0703], ["C", 0.5, 0.1667, 0.0703], ["C", 0.6667, 0.5, 0.0703], ["C", 0.8333, 0.8333, 0.0703], ["C", 0.6667, 1.0, 0.0703], ["C", 0.8333, 0.3333, 0.0703], ["C", 0.0, 0.6667, 0.0703], ["C", 0.0, 0.1667, 0.0703], ["Si", 0.1667, 0.5, 0.1127], ["Si", 0.3333, 0.8333, 0.1127], ["Si", 0.1667, 1.0, 0.1127], ["Si", 0.3333, 0.3333, 0.1127], ["Si", 0.5, 0.6667, 0.1127], ["Si", 0.5, 0.1667, 0.1127], ["Si", 0.6667, 0.5, 0.1127], ["Si", 0.8333, 0.8333, 0.1127], ["Si", 0.6667, 1.0, 0.1127], ["Si", 0.8333, 0.3333, 0.1127], ["Si", 0.0, 0.6667, 0.1127], ["Si", 0.0, 0.1667, 0.1127], ["C", 0.1667, 0.6667, 0.1268], ["C", 0.3333, 0.0, 0.1268], ["C", 0.1667, 0.1667, 0.1268], ["C", 0.3333, 0.5, 0.1268], ["C", 0.5, 0.8333, 0.1268], ["C", 0.5, 0.3333, 0.1268], ["C", 0.6667, 0.6667, 0.1268], ["C", 0.8333, 0.0, 0.1268], ["C", 0.6667, 0.1667, 0.1268], ["C", 0.8333, 0.5, 0.1268], ["C", 0.0, 0.8333, 0.1268], ["C", 0.0, 0.3333, 0.1268], ["Si", 0.1667, 0.6667, 0.169], ["Si", 0.3333, 0.0, 0.169], ["Si", 0.1667, 0.1667, 0.169], ["Si", 0.3333, 0.5, 0.169], ["Si", 0.5, 0.8333, 0.169], ["Si", 0.5, 0.3333, 0.169], ["Si", 0.6667, 0.6667, 0.169], ["Si", 0.8333, 0.0, 0.169], ["Si", 0.6667, 0.1667, 0.169], ["Si", 0.8333, 0.5, 0.169], ["Si", 0.0, 0.8333, 0.169], ["Si", 0.0, 0.3333, 0.169], ["C", 1.0, 0.5, 0.1829], ["C", 0.1667, 0.8333, 0.1829], ["C", 0.0, 0.0, 0.1829], ["C", 0.1667, 0.3333, 0.1829], ["C", 0.3333, 0.6667, 0.1829], ["C", 0.3333, 0.1667, 0.1829], ["C", 0.5, 0.5, 0.1829], ["C", 0.6667, 0.8333, 0.1829], ["C", 0.5, 1.0, 0.1829], ["C", 0.6667, 0.3333, 0.1829], ["C", 0.8333, 0.6667, 0.1829], ["C", 0.8333, 0.1667, 0.1829], ["Si", 1.0, 0.5, 0.2253], ["Si", 0.1667, 0.8333, 0.2253], ["Si", 0.0, 0.0, 0.2253], ["Si", 0.1667, 0.3333, 0.2253], ["Si", 0.3333, 0.6667, 0.2253], ["Si", 0.3333, 0.1667, 0.2253], ["Si", 0.5, 0.5, 0.2253], ["Si", 0.6667, 0.8333, 0.2253], ["Si", 0.5, 1.0, 0.2253], ["Si", 0.6667, 0.3333, 0.2253], ["Si", 0.8333, 0.6667, 0.2253], ["Si", 0.8333, 0.1667, 0.2253], ["C", 0.1667, 0.6667, 0.2394], ["C", 0.3333, 0.0, 0.2394], ["C", 0.1667, 0.1667, 0.2394], ["C", 0.3333, 0.5, 0.2394], ["C", 0.5, 0.8333, 0.2394], ["C", 0.5, 0.3333, 0.2394], ["C", 0.6667, 0.6667, 0.2394], ["C", 0.8333, 0.0, 0.2394], ["C", 0.6667, 0.1667, 0.2394], ["C", 0.8333, 0.5, 0.2394], ["C", 0.0, 0.8333, 0.2394], ["C", 0.0, 0.3333, 0.2394], ["H", 0.1667, 0.6667, 0.2634], ["H", 0.3333, 0.0, 0.2634], ["H", 0.1667, 0.1667, 0.2634], ["H", 0.3333, 0.5, 0.2634], ["H", 0.5, 0.8333, 0.2634], ["H", 0.5, 0.3333, 0.2634], ["H", 0.6667, 0.6667, 0.2634], ["H", 0.8333, 0.0, 0.2634], ["H", 0.6667, 0.1667, 0.2634], ["H", 0.8333, 0.5, 0.2634], ["H", 0.0, 0.8333, 0.2634], ["H", 0.0, 0.3333, 0.2634], ["O", 0.0038, 0.0143, 0.6502], ["O", 0.033, 0.0935, 0.8452], ["O", 0.6522, 0.3741, 0.9011], ["Lu", 0.3296, 0.0022, 0.6778], ["O", 0.2001, 0.1749, 0.7918], ["O", 0.4649, 0.2604, 0.7659], ["Ca", 0.6576, 0.6564, 0.6834], ["O", 0.1645, 0.8782, 0.905], ["O", 0.9079, 0.1196, 0.7866], ["Lu", 0.0136, 0.7679, 0.8739], ["Lu", 0.6145, 0.5383, 0.8763], ["Lu", 0.1654, 0.4626, 0.7353], ["O", 0.3225, 0.6538, 0.7127], ["O", 0.9907, 0.4754, 0.9604], ["Lu", 0.3996, 0.5957, 0.8127], ["O", 0.003, 0.3325, 0.8497], ["O", 0.6339, 0.0302, 0.7611], ["O", 0.1847, 0.341, 0.6504], ["O", 0.6281, 0.8202, 0.7196], ["Lu", 0.4379, 0.8203, 0.7476], ["O", 0.5023, 0.483, 0.7124], ["O", 0.6673, 0.8318, 0.6505], ["O", 0.6698, 0.3408, 0.962], ["O", 0.3011, 0.3822, 0.8373], ["O", 0.4672, 0.8073, 0.7952], ["Lu", 0.3106, 0.8322, 0.932], ["Lu", 0.6871, 0.9803, 0.8047], ["O", 0.4366, 0.4525, 0.9036], ["Lu", 0.5142, 0.8238, 0.8729], ["O", 0.8156, 0.6962, 0.8975], ["O", 0.0143, 0.9519, 0.7498], ["O", 0.8347, 0.6029, 0.7742], ["O", 0.1721, 0.2809, 0.7144], ["O", 0.499, 0.4997, 0.6497], ["Lu", 0.5341, 0.1696, 0.8726], ["O", 0.8176, 0.2225, 0.9076], ["Lu", 0.4217, 0.2881, 0.8106], ["Lu", 0.4917, 0.3268, 0.9352], ["Lu", 0.0051, 0.183, 0.6751], ["Lu", 0.7267, 0.6243, 0.8099], ["O", 0.9975, 0.5785, 0.8909], ["O", 0.027, 0.1018, 0.909], ["O", 0.002, 0.5018, 0.6508], ["O", 0.4832, 0.9907, 0.9634], ["O", 0.8433, 0.1745, 0.648], ["O", 0.3324, 0.1668, 0.9643], ["O", 0.9864, 0.9883, 0.9638], ["Lu", 0.0874, 0.2886, 0.8107], ["O", 0.405, 0.09, 0.8317], ["O", 0.708, 0.9108, 0.9019], ["Lu", 0.1671, 0.0336, 0.9339], ["O", 0.8308, 0.6608, 0.7134], ["O", 0.4951, 0.4986, 0.963], ["O", 0.2082, 0.4785, 0.7815], ["Lu", 0.3609, 0.3378, 0.6809], ["Lu", 0.3401, 0.529, 0.935], ["Ca", 0.6889, 0.1662, 0.6805], ["Lu", 0.2185, 0.2545, 0.8783], ["O", 0.1541, 0.8306, 0.7041], ["O", 0.4784, 0.9732, 0.7076], ["O", 0.6654, 0.3235, 0.6507], ["Lu", 0.1456, 0.5315, 0.8722], ["O", 0.5011, 0.9928, 0.6501], ["Lu", 0.641, 0.4828, 0.7446], ["O", 0.0277, 0.5352, 0.7189], ["Lu", 0.0084, 0.9707, 0.8041], ["O", 0.8312, 0.6638, 0.9607], ["O", 0.3345, 0.6768, 0.6502], ["O", 0.342, 0.6856, 0.9034], ["O", 0.3321, 0.1657, 0.6493], ["O", 0.1848, 0.3438, 0.9642], ["Lu", 0.221, 0.151, 0.745], ["O", 0.8564, 0.137, 0.7093], ["O", 0.0662, 0.8213, 0.8267], ["O", 0.826, 0.152, 0.966], ["Lu", 0.5073, 0.8203, 0.6799], ["O", 0.1655, 0.8286, 0.6488], ["Lu", 0.8157, 0.8367, 0.9337], ["Lu", 0.1617, 0.6536, 0.6802], ["O", 0.3461, 0.173, 0.8995], ["O", 0.2546, 0.8484, 0.7664], ["Lu", 0.0188, 0.7295, 0.7438], ["Lu", 0.9995, 0.2735, 0.9364], ["Lu", 0.2874, 0.8666, 0.8137], ["O", 0.8279, 0.6578, 0.6501], ["O", 0.3275, 0.6807, 0.9642], ["Lu", 0.6597, 0.0382, 0.9336], ["O", 0.6604, 0.0383, 0.849], ["O", 0.4859, 0.9892, 0.901], ["O", 0.5705, 0.6799, 0.8484], ["O", 0.3579, 0.1561, 0.7102], ["Ca", 0.8251, 0.4834, 0.6835], ["Lu", 0.5346, 0.1457, 0.7404], ["Lu", 0.8457, 0.5033, 0.929], ["O", 0.6174, 0.4198, 0.8387], ["Ca", 0.9815, 0.8355, 0.6778], ["O", 0.6633, 0.8454, 0.9626], ["Lu", 0.8696, 0.1186, 0.8721], ["Lu", 0.8131, 0.9923, 0.7424], ["O", 0.2963, 0.7051, 0.8428], ["O", 0.1637, 0.3943, 0.904], ["O", 0.1668, 0.8532, 0.9635], ["O", 0.685, 0.3268, 0.7198], ["O", 0.7776, 0.8415, 0.8019], ["O", 0.531, 0.524, 0.7878]]}, "definitions": "The barrier for holes is the channel's valence edge less the insulator's, and that for electrons is the insulator's conduction edge less the channel's. By our own rule, the glass's valence edge passes over one filled level for every 20 anions, which in oxides usually puts it 0.2 to 0.7 eV under the highest, and with nitrogen can put it further. Its conduction edge passes over up to as many empty levels that are spread over fewer than ten atoms.", "run_times": ["r²SCAN and HSE06 on the channel's crystal (8 atoms): 8 s on 16 vCPUs (Intel Xeon).", "melt, quench and vibrations of the glass with PET-MAD, 6 runs (98 atoms): 849 to 3,425 s each on 4 vCPUs (AMD EPYC, Intel Xeon).", "r²SCAN relaxation of the glass in the DFT code, 6 runs (98 atoms): 200 to 2,115 s each on 16 vCPUs (AMD EPYC, Intel Xeon).", "levels of the glass in the DFT code, once with HSE06 and twice with dielectric-dependent PBE0, 6 runs (98 atoms): 679 to 1,018 s each on 16 vCPUs (AMD EPYC, Intel Xeon).", "melt and quench of the insulator on the channel with PET-MAD, 10 runs (273 atoms): 646 to 12,651 s each on 16 vCPUs (AMD EPYC, Intel Xeon).", "r²SCAN relaxation of the stack in the DFT code, 10 runs (369 atoms): 258 to 908 s each on 16 vCPUs (AMD EPYC, Intel Xeon)."]}